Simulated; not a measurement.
{"formula": "Ba3Ga2N4", "space_group": "C2/c", "property": "elastic stiffness", "method": {"name": "r²SCAN, from the stresses under strains of about 1% with the atoms relaxed, at 0 K", "program": "dft", "known_error": "In our tests of r²SCAN on semiconductors and insulators without moments, the bulk modulus was typically 6% from the measured one (167 crystals), and the shear modulus 4%, mostly too high (57)."}, "notes": ["The constants are the independent ones, in Voigt's notation, with x along a and y in the plane of a and b.", "The first three moduli are a polycrystal's, as Hill's means of Reuss's and Voigt's bounds, and they give the sound speeds and the Debye temperature. The hydrostatic bulk modulus is a single crystal's, in the limit of zero pressure. The minimum conductivity is Cahill's estimate of what vibrations alone would carry in the same solid fully disordered, at high temperature, and isn't the crystal's.", "An elastically stable crystal can still have unstable vibrations.", "The remaining notes are on the crystal's structure and ground state.", "The gap in r²SCAN is typically 20 to 30% too narrow, by our tests."], "caution": "The crystal's structure or ground state is in some doubt; see the notes after the results.", "values": {"bulk_modulus_GPa": 76.6, "shear_modulus_GPa": 37.0, "young_modulus_GPa": 95.6, "poisson_ratio": 0.29, "elastically_stable": true, "elastic_constants_GPa": {"C11": 110, "C12": 50.1, "C13": 53.8, "C22": 146, "C23": 55.1, "C33": 122, "C44": 46.6, "C55": 36.6, "C66": 43.1, "C15": -19.0, "C25": 9.1, "C35": 9.1, "C46": 8.4}, "density_g_per_cm3": 6.24, "hydrostatic_bulk_modulus_GPa": 76.0, "bulk_modulus_bounds_GPa": [76.0, 77.3], "shear_modulus_bounds_GPa": [34.1, 39.8], "universal_anisotropy_index": 0.85, "bulk_over_shear_modulus": 2.07, "young_moduli_along_x_y_z_GPa": [64.3, 109, 81.4], "linear_compressibilities_along_x_y_z_per_TPa": [5.85, 3.23, 4.08], "longitudinal_sound_speed_km_per_s": 4.49, "transverse_sound_speed_km_per_s": 2.43, "mean_sound_speed_km_per_s": 2.72, "debye_temperature_K": 309, "minimum_lattice_thermal_conductivity_W_per_m_K": 0.76}, "measured": ["Measured on Ba3Ga2N4 (orthorhombic, Pnna): density 6.148 g/cm³ (calculated from X-ray cell)."], "structure": {"cell": {"a": 12.019, "b": 9.069, "c": 5.94, "beta": 92.98}, "sites": [["Ba", "4e", 0, 0.1056, 0.25], ["Ba", "8f", 0.1267, 0.3654, 0.5727], ["Ga", "8f", 0.2081, 0.1181, 0.9289], ["N", "8f", 0.134, 0.3064, 0.0257], ["N", "8f", 0.1751, 0.0653, 0.6054]], "relaxed_in": "r²SCAN", "starting_structure": "a calculated one from the Alexandria database"}, "ground_state": {"method": "r²SCAN", "program": "dft", "energy_above_hull_meV_per_atom": 65, "magnetic_order": "none"}, "notes_on_the_results": {"notes": ["The remaining notes are on the crystal's structure and ground state.", "The crystal lies 65 meV per atom above another structure of this formula, a measured one (COD 1005032) in space group Pnna."]}, "run_times": {"this_property": ["r²SCAN relaxation in a fixed cell for the elastic constants, 9 runs (18 atoms, 72 k-points): from 7 s (1 step) to 22 s (5 steps) on 16 vCPUs (AMD EPYC), summing to 2.3 min."]}}